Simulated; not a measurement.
{"formula": "NaNbO3", "space_group": "R-3", "property": "orbital make-up of the electronic states", "method": {"name": "r²SCAN, with Löwdin's projections of the states", "program": "our DFT code", "known_error": "In our tests on 61 crystals, our DFT code and VASP agreed within 0.05 eV on a centre and 1 point on a share nine times in ten, but another choice of orbitals often changes a share by 10 to 60% of itself, and typically moves a centre by 0.1 eV, or by 0.3 for an early metal's d and 0.7 for a metal's p."}, "notes": ["Our DFT code projects the states on free atoms' orbitals, made orthogonal by Löwdin's method, and our own script averages over energy, so counts and shares are approximate.", "A shell's centre is the mean energy of the middle 80% of its filled states, over all its element's atoms, and its marks are the means around their 10% and 90% points. Its count includes its share of the bonds, so a formally empty shell has one too.", "What a shell has below the lowest energy that is counted, as in the 2s bands of N, O and F, is left out, so its count can be short.", "Energies are from the valence-band top, and states are counted down to −12 eV. A shell may have gaps between its marks, so its centre is a mean and needn't be a level. Weight in a distant band can pull a mark far out, and the centre too.", "The shares of the highest filled and the lowest empty state are means over any states that are degenerate with them. Those within 0.3 eV can differ, since a flatter band nearby can outweigh that state.", "The rest of the states lies in shells that aren't named, such as most elements' outer s, or in no orbital, as between the atoms. Most metals' empty p shells aren't projected on, so their neighbours' counts and shares take in part of that weight.", "The remaining notes are on the crystal's structure and ground state.", "In a wide-gap oxide of Ti, V, Nb, Ta, Mo or W, the gap in r²SCAN is typically 0 to 15% below the measured edge of absorption, by our tests."], "values": {"filled_shells": {"Nb 4d": {"electrons_per_atom": 2.5, "centre_eV": -2.98, "lower_mark_eV": -3.9, "upper_mark_eV": -1.2}, "O 2p": {"electrons_per_atom": 4.9, "centre_eV": -1.57, "lower_mark_eV": -3.6, "upper_mark_eV": -0.2}}, "shares_within_0.3_eV_of_the_valence_band_top_percent": {"O 2p": 96, "Nb 4d": 1, "the rest": 3}, "shares_within_0.3_eV_of_the_conduction_band_bottom_percent": {"Nb 4d": 76, "O 2p": 18, "the rest": 5}, "shares_of_the_highest_filled_state_percent": {"O 2p": 98, "the rest": 2}, "shares_of_the_lowest_empty_state_percent": {"Nb 4d": 81, "O 2p": 14, "the rest": 5}}, "structure": {"cell": {"a": 5.342, "c": 15.54}, "sites": [["Na", "6c", 0, 0, 0.1421], ["Nb", "6c", 0, 0, 0.3518], ["O", "18f", 0.0109, 0.3964, 0.9278]], "relaxed_in": "r²SCAN", "starting_structure": "a measured one from the Crystallography Open Database"}, "ground_state": {"method": "r²SCAN", "program": "our DFT code", "energy_above_hull_meV_per_atom": 0, "magnetic_order": "none"}, "run_times": {"this_property": ["Our DFT code, r²SCAN single point with density of states (10 atoms, 6×6×6 k-mesh, 13×13×13 k-mesh for the density of states): 15 s on 16 vCPUs (AMD EPYC)."]}}